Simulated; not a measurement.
{"formula": "NiPd4Pt", "space_group": "C2/m", "property": "band gap", "method": {"name": "HSE06, without phonons or spin–orbit coupling", "program": "dft", "known_error": "In our tests HSE06 closed several narrow gaps, of up to 0.3 eV, and an optical one of 0.75 eV. A zero can also be false where the real crystal has a lower symmetry."}, "notes": ["The remaining notes are on the crystal's structure and ground state.", "r²SCAN can give a metal moments that are too large, or that the real one lacks, and can choose the wrong order."], "structure": {"cell": {"a": 14.082, "b": 2.753, "c": 4.733, "beta": 108.73}, "sites": [["Ni", "2a", 0, 0, 0], ["Pd", "4i", 0.1661, 0, 0.5014], ["Pd", "4i", 0.3392, 0, -0.002], ["Pt", "2d", 0, 0.5, 0.5]], "relaxed_in": "r²SCAN", "starting_structure": "a calculated one from the Alexandria database"}, "values": {"band_gap_eV": 0.0}, "ground_state": {"method": "r²SCAN", "program": "dft", "energy_above_hull_meV_per_atom": 19, "band_gap_eV": 0.0, "band_gap_with_spin_orbit_eV": 0.0, "magnetic_order": "ferromagnetic"}, "notes_on_the_results": {"notes": ["Neither spin has a gap at the Fermi level in HSE06."]}, "run_times": {"this_property": ["HSE06 single point with band energies (6 atoms, 200 k-points, bands at 13 k-points, spin-polarised): 54 s on 16 vCPUs (AMD EPYC).", "HSE06 single point (6 atoms, 200 k-points, spin-polarised): 42 s on 16 vCPUs (AMD EPYC).", "Together these used 26 vCPU-minutes."]}}